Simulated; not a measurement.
{"formula": "Hf6CrAl2", "space_group": "P-62m", "property": "relaxed structure and formation energy", "method": {"name": "r²SCAN", "program": "dft", "known_error": "On magnetic metals in our tests, it missed measured formation enthalpies by 0.08 eV per atom and volumes by 2% on average. Its competing phases and elements may have used any of our builds. Put on one zero, their energies agreed within 0.13 meV per atom in nine of ten, but about one magnetic run in fifty ended in another state."}, "notes": ["A learned potential took the relaxation's first steps, and DFT finished it. No distortion of lower symmetry was looked for, except any that an order of spins or orbitals brings, so the crystal may be unstable against one.", "The values with spin–orbit coupling rest on a further run, with no atom moved and the spins started along c. All the others leave it out.", "The hull is built from a list of measured and predicted phases of these elements, in the same method. Most of those were relaxed by a learned potential and then loosely by DFT, which in a few left the potential's cell as it was.", "In our tests the cohesive energies of 22 transition metals missed by 0.4 eV per atom on average, and a compound carries its elements' errors in proportion.", "The states at the Fermi level are averaged over about 0.1 eV.", "A label such as Hf1 counts that element's sites, in the structure's order.", "The formation energy is relative to hcp Hf, antiferromagnetic bcc Cr and fcc Al.", "Our list of phases has no other structure of this formula, so none was compared.", "r²SCAN puts the magnetic metals Cr, Fe and Co too low in energy beside many of their compounds, so one that has been made can seem unstable, most of all where that element is among its competing phases. In our tests, the formation energies of CoSb, Co₂P, Zr₂Co, HfCo₂, FeGe, FeSi and Cr₃Si lay about 0.1 to 0.2 eV per atom above measured ones, but those of Pt's alloys with Cr or Fe (CrPt₃, FePt, FePt₃ and Fe₃Pt) lay about as far below.", "r²SCAN can give a metal moments that are too large, or that the real one lacks, and can choose the wrong order."], "values": {"formation_energy_eV_per_atom": -0.174, "energy_above_hull_meV_per_atom": 57, "cohesive_energy_eV_per_atom": 5.6, "band_gap_eV": 0.0, "states_at_fermi_level_per_eV_per_atom": 0.75, "unenhanced_sommerfeld_coefficient_mJ_per_K2_per_mol_of_atoms": 1.77, "density_g_per_cm3": 10.85, "volume_Å3_per_atom": 20.02, "magnetic_order": "antiferromagnetic", "kind_of_order_is_decided_in_this_method": true, "net_moment_μB_per_formula_unit": 0.0, "formation_energy_with_spin_orbit_eV_per_atom": -0.178, "band_gap_with_spin_orbit_eV": 0.0, "states_at_fermi_level_with_spin_orbit_per_eV_per_atom": 0.77, "dimensions_of_bonding": 3, "is_polar": false, "nearest_neighbours_Å": {"Hf–Cr": 2.67, "Hf–Al": 2.94}, "neighbours": {"Hf1": "4 Al at 2.96 Å, 1 Cr at 3.06 Å and 8 Hf (4 at 3.19, 2 at 3.21 and 2 at 3.36 Å)", "Hf2": "2 Cr at 2.67 Å (78° apart), 2 Al at 2.94 Å and 10 Hf at 3.19 to 3.59 Å", "Cr": "9 Hf (6 at 2.67 and 3 at 3.06 Å)", "Al": "9 Hf (3 at 2.94 and 6 at 2.96 Å)"}, "shortest_distances_of_other_pairs_Å": {"Cr–Cr": 3.36, "Al–Al": 3.36}, "lowest_mixture_of_other_formulas": [{"formula": "Hf4Al3", "space_group": "P6/mmm", "share_of_atoms": 0.518, "formation_energy_eV_per_atom": -0.446, "structure_is_from": "the Materials Project"}, {"formula": "Hf", "share_of_atoms": 0.37}, {"formula": "Cr", "share_of_atoms": 0.111}], "energy_above_that_mixture_meV_per_atom": 57}, "structure": {"cell": {"a": 7.873, "c": 3.356}, "sites": [["Hf", "3f", 0.3892, 0, 0], ["Hf", "3g", 0.7368, 0, 0.5], ["Cr", "1a", 0, 0, 0], ["Al", "2d", "1/3", "2/3", 0.5]], "relaxed_in": "r²SCAN", "before_relaxation": {"source": "a calculated one from the Alexandria database", "space_group": "P-62m", "cell": {"a": 7.833, "c": 3.364}, "sites": [["Hf", "3f", 0.3845, 0, 0], ["Hf", "3g", 0.7441, 0, 0.5], ["Cr", "1a", 0, 0, 0], ["Al", "2d", "1/3", "2/3", 0.5]]}}, "run_times": {"relaxation_and_ground_state": ["The learned potential PET-OMat, first guess at the structure, which DFT may not use (9 atoms): 8 s on 4 vCPUs (AMD EPYC).", "r²SCAN single point, 13 runs (9 atoms): from 23 s (300 k-points, light settings) to 2.8 min (576 k-points, spin-polarised, light settings) on 4 vCPUs (Intel Xeon), summing to 18 min.", "r²SCAN single point, 16 runs (spin-polarised): from 27 s (18 atoms, 150 k-points, light settings) to 4.9 min (36 atoms, 144 k-points, light settings) on 16 vCPUs (Intel Xeon), summing to 28 min.", "r²SCAN relaxation, 8 runs (spin-polarised): from 19 s (9 atoms, 540 k-points, 4 steps) to 7.7 min (36 atoms, 72 k-points, 6 steps) on 16 vCPUs, summing to 17 min.", "r²SCAN single point with band energies (18 atoms, 256 k-points, bands at 115 k-points, spin-polarised): 2.5 min on 16 vCPUs (Intel Xeon).", "r²SCAN single point with density of states (18 atoms, 75 k-points, 600-point k-mesh for the density of states, spin-polarised): 70 s on 16 vCPUs (Intel Xeon).", "r²SCAN+SOC single point with density of states (18 atoms, 75 k-points, 600-point k-mesh for the density of states): 4.3 min on 16 vCPUs (Intel Xeon).", "Together these used 15 vCPU-hours."]}}